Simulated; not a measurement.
{"formula": "Ra3MnN3", "space_group": "P6_3/m", "property": "band gap", "method": {"name": "HSE06, without phonons or spin–orbit coupling", "program": "dft", "known_error": "In our tests HSE06 left no gap in two magnets that are measured to have one of about 1 eV or more."}, "notes": ["The calculation keeps the crystal's symmetry, so it could miss a gap that needs orbitals or charges to order, or atoms to pair.", "The remaining notes are on the crystal's structure and ground state.", "Rough estimates, from structures that learned potentials relaxed, put some other structures of this formula higher, and DFT didn't calculate them.", "Nearly all the compounds of Ra from which the hull is built are copies of like elements' compounds, so a missing competing phase is likelier than usual.", "r²SCAN+rVV10 can give a metal moments that are too large, or that the real one lacks, and can choose the wrong order."], "structure": {"cell": {"a": 8.346, "c": 5.633}, "sites": [["Ra", "6h", 0.3622, 0.0863, 0.25], ["Mn", "2c", "1/3", "2/3", 0.25], ["N", "6h", 0.1361, 0.6811, 0.25]], "relaxed_in": "r²SCAN+rVV10", "starting_structure": "a guess, made by putting other elements into another crystal's structure, with its cell estimated from like compounds, by learned potentials and a fit to DFT's volumes"}, "values": {"band_gap_eV": 0.0}, "ground_state": {"method": "r²SCAN+rVV10", "program": "dft", "energy_above_hull_meV_per_atom": 0, "band_gap_eV": 0.0, "band_gap_with_spin_orbit_eV": 0.0, "magnetic_order": "antiferromagnetic"}, "run_times": {"this_property": ["HSE06 single point with band energies, 2 runs (14 atoms, 12 k-points, bands at 9 k-points, spin-polarised): 49 to 86 s each on 32 vCPUs (Intel Xeon).", "PBEsol+U single point, 4 runs (14 atoms, 12 k-points, spin-polarised): 18 to 80 s each on 4 vCPUs (Intel Xeon), summing to 2.6 min.", "PBEsol+U search for the lowest filling of the orbitals (14 atoms, 12 k-points, spin-polarised, light settings): 77 s on 4 vCPUs (Intel Xeon).", "Together these used 88 vCPU-minutes."]}}